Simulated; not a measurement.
{"formula": "Fe4O5", "space_group": "Cmcm", "property": "electric field gradients and quadrupole couplings", "method": {"name": "r²SCAN+U (U = 2.5 eV on Fe)", "program": "dft", "known_error": "In our tests on 74 crystals, none a known magnet or with a U, 83 quadrupole couplings lay typically 10% from the measured ones, but small ones can be far off, and in four salts with nearly degenerate d orbitals Fe's Mössbauer splittings were mostly 1.6 to 3 times too large."}, "notes": ["The gradients are for atoms at rest. Vzz is the tensor's principal value of largest size. A coupling is the size of eQVzz/h, for the isotope's tabulated quadrupole moment Q (Stone, IAEA, INDC(NDS)-0833, 2021). A site's number counts its element's sites in the structure's order.", "The gradients are those of the magnetic state, whose order, uneven filling of the orbitals or slight distortion can give a site a gradient or an asymmetry that the structure's symmetry forbids. Where it makes a site's atoms differ, the largest is given. An NQR line leaves out the hyperfine field of that order, which would split it.", "The remaining notes are on the crystal's structure and ground state.", "In our tests on oxides, the gap in r²SCAN with a U missed measured ones by 0.5 eV on average, and was about as often too wide as too narrow.", "r²SCAN+U can choose the wrong magnetic order, or give one to a crystal that really has none."], "caution": "Some of these results are doubtful; see the notes after them.", "structure": {"cell": {"a": 2.885, "b": 9.946, "c": 12.592}, "sites": [["Fe", "4a", 0, 0, 0], ["Fe", "4c", 0, 0.4944, 0.25], ["Fe", "8f", 0, 0.2625, 0.6156], ["O", "4c", 0, 0.8458, 0.25], ["O", "8f", 0, 0.0794, 0.1484], ["O", "8f", 0, 0.3654, 0.0358]], "relaxed_in": "r²SCAN+U (U = 2.5 eV on Fe)", "starting_structure": "a measured one from the Crystallography Open Database"}, "values": {"sites": {"Fe1": {"Vzz_1e21_V_per_m2": 1.06, "asymmetry": 0.38}, "Fe2": {"Vzz_1e21_V_per_m2": 5.87, "asymmetry": 0.8}, "Fe3": {"Vzz_1e21_V_per_m2": 14.3, "asymmetry": 0.02}, "O1": {"Vzz_1e21_V_per_m2": 1.28, "asymmetry": 0.13, "Vzz_axis": "at 61° to its shortest bond (to Fe)", "isotope": "17O", "quadrupole_coupling_size_MHz": 0.79, "highest_NQR_line_MHz": 0.236}, "O2": {"Vzz_1e21_V_per_m2": -1.61, "asymmetry": 0.93, "Vzz_axis": "at 19° to its shortest bond (to Fe)", "isotope": "17O", "quadrupole_coupling_size_MHz": 0.995, "highest_NQR_line_MHz": 0.266}, "O3": {"Vzz_1e21_V_per_m2": -2.15, "asymmetry": 0.65, "Vzz_axis": "towards a neighbouring Fe", "isotope": "17O", "quadrupole_coupling_size_MHz": 1.33, "highest_NQR_line_MHz": 0.373}}}, "ground_state": {"method": "r²SCAN+U", "program": "dft", "energy_above_hull_meV_per_atom": 68, "magnetic_order": "antiferromagnetic", "kind_of_order_is_decided_in_this_method": false}, "notes_on_the_results": {"notes": ["By Löwdin's projections, O1's p orbital along the axis of Vzz holds 1.72 electrons, and the two across it 1.76 each on average; O2's p orbital along the axis of Vzz holds 1.76 electrons, and the two across it 1.73 each on average; O3's p orbital along the axis of Vzz holds 1.79 electrons, and the two across it 1.73 each on average. These counts move charge from anions to cations, so they compare only between sites with like neighbours, and to about 0.03 electron. So small an imbalance says little about the gradient.", "Where the asymmetry is near 1, Vzz's sign and axis say little.", "The remaining notes are on the crystal's structure and ground state.", "An atom of Fe has a shortest bond of 2.03 Å, against 2.20 in the starting structure.", "The lowest calculated mixture of competing phases rests on the fitted energy of Fe, with which that metal's compounds are usually off by 0.1 eV for each of its atoms, and seldom by over 0.3. Alloys and other metal-rich compounds of Fe are left out in r²SCAN+U, and one of them might lower the mixture.", "The magnetic order is undecided, since the lowest states are too close to rank with confidence.", "In its magnetic order, a distortion shifts atoms by up to 0.03 Å, which is averaged out in the structure that is given.", "The electrons with a U may settle in several states, and this is the lowest that a search found in this cell."]}, "run_times": {"this_property": ["r²SCAN+U single point with electric field gradients (36 atoms, 126 k-points, spin-polarised): 50 s on 16 vCPUs (AMD EPYC).", "r²SCAN+U single point (36 atoms, 126 k-points, spin-polarised): 2.4 min on 16 vCPUs (AMD EPYC).", "Together these used 52 vCPU-minutes."]}}